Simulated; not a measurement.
{"material": "amorphous Al₂Ge₂O₇ on 4H-SiC", "family": "amorphous insulators on GaN and silicon carbide", "design": {"channel": "4H-SiC", "host": "Ge", "guest": "Al", "share": 0.5, "nitrogen": 0}, "what": "one cell of amorphous Al₂Ge₂O₇", "formula": "Al22Ge22O77", "method": "Quenched from the melt with the learned potential PET-MAD, which also gave the vibrations, and relaxed with its cell in r²SCAN (our DFT code). The gap with vibrations is from one snapshot, so its difference from the gap at rest is noisy. A gap is at Γ. It passes over one filled level for every 20 anions, and up to as many empty ones that are spread over fewer than ten atoms. The optical permittivity is from r²SCAN in VASP.", "check_against_measurements": {"summary": "Barriers for holes were compared with 18 photoemission values from three groups, mostly of simple oxides on GaN. A change of insulator within one group's values was 0.63 eV off, against 1.03 eV for predicting no change, but among the metal oxides alone it was hardly better than predicting no change. Barriers for electrons failed the same check (1.6 eV off, no better than no change), and oxynitrides, the interface's own dipole and the other properties are unchecked.", "properties": {"barrier for holes": {"bar": "missed, with an error in a change of 0.63 eV, where 0.5 was allowed and predicting no change gives 1.03", "least_change_taken_as_resolved": "0.65 eV"}}, "failed": {"barrier for electrons": "an error in a change of 1.63 eV, against a bar of 0.50 and 1.60 for predicting no change"}}, "known_limit": "Against 12 measured cases on GaN and SiC, ten of this method's conduction edges were within about 0.8 eV, as often high as low. MgO's was about 3 eV too low, and that of an oxide of Al and Ti 1.5 eV too high. So a change in the barrier for electrons between insulators was no better than predicting none.", "caveats": ["By our own rule, a cell is partly crystallised if its cations' strongest Bragg peak is over half a perfect crystal's. Glassy ones have 0.15 to 0.4 of it, and some lie between.", "The hybrid's gaps of these glasses can miss those of real films by about 2 eV either way. Silica's is 9.9 eV against a measured 8.9 (Afanas'ev and Stesmans, 2000), and MgO's barriers on GaN are 2.3 eV for holes and 0.1 for electrons, against a measured 1.2 and 2.8 (Supardan and colleagues, 2019)."], "quench_ps": 13.8, "partly_crystallised": false, "density_g_cm3": 3.096, "optical_permittivity_zz": 2.452, "gap_ev": {"r2scan": 3.798, "hse06": 4.992, "dielectric_dependent_pbe0": 7.42, "dielectric_dependent_pbe0_with_vibrations": 6.845}, "cations": {"Al": {"anions_around": 4.318, "median_bond_angstrom": 1.79}, "Ge": {"anions_around": 4.045, "median_bond_angstrom": 1.748}}, "largest_force_left_ev_angstrom": 0.025, "structure_from_learned_potential": {"lattice_angstrom": [[12.272, 0.0, 0.0], [0.0, 12.272, 0.0], [0.0, 0.0, 12.272]], "sites_fractional": [["O", 0.2999, 0.2816, 0.6176], ["O", 0.3452, 0.4888, 0.5189], ["O", 0.7511, 0.6499, 0.4365], ["O", 0.429, 0.9709, 0.1044], ["O", 0.6038, 0.0176, 0.9795], ["O", 0.5314, 0.2205, 0.0938], ["O", 0.5696, 0.9943, 0.42], ["Ge", 0.5106, 0.9948, 0.7136], ["O", 0.0312, 0.7536, 0.7633], ["O", 0.6892, 0.237, 0.601], ["O", 0.4847, 0.4275, 0.1971], ["O", 0.0432, 0.9528, 0.6681], ["O", 0.9311, 0.3467, 0.8934], ["O", 0.2522, 0.0556, 0.677], ["Al", 0.0584, 0.898, 0.7941], ["O", 0.2212, 0.8733, 0.1179], ["Ge", 0.742, 0.9196, 0.1929], ["Al", 0.1207, 0.0492, 0.6033], ["O", 0.0582, 0.1497, 0.878], ["Ge", 0.6302, 0.1294, 0.0674], ["O", 0.6417, 0.041, 0.738], ["Ge", 0.4125, 0.741, 0.3573], ["Ge", 0.1593, 0.7109, 0.3985], ["Al", 0.6618, 0.5496, 0.4793], ["Ge", 0.5156, 0.5388, 0.2707], ["O", 0.8757, 0.2793, 0.4671], ["Al", 0.2837, 0.9374, 0.7607], ["O", 0.995, 0.8078, 0.1038], ["O", 0.1599, 0.3396, 0.959], ["Al", 0.1236, 0.7522, 0.6438], ["Al", 0.4661, 0.3315, 0.8369], ["Al", 0.0851, 0.4977, 0.5936], ["O", 0.6819, 0.6662, 0.0062], ["O", 0.8988, 0.1752, 0.253], ["Ge", 0.8439, 0.7138, 0.3535], ["O", 0.6373, 0.5996, 0.2226], ["Al", 0.6248, 0.2856, 0.4771], ["O", 0.1292, 0.1819, 0.2358], ["O", 0.2993, 0.704, 0.4486], ["O", 0.6445, 0.0466, 0.1921], ["Ge", 0.8877, 0.305, 0.3299], ["O", 0.975, 0.5389, 0.5109], ["Al", 0.0138, 0.1177, 0.1839], ["O", 0.8401, 0.3981, 0.6903], ["O", 0.3452, 0.241, 0.829], ["Al", 0.6152, 0.1808, 0.7127], ["O", 0.1792, 0.9508, 0.8665], ["O", 0.5881, 0.2702, 0.8166], ["O", 0.8038, 0.3525, 0.2237], ["Ge", 0.3254, 0.9291, 0.1903], ["Al", 0.3116, 0.6144, 0.57], ["O", 0.415, 0.6425, 0.256], ["Al", 0.2472, 0.1657, 0.1559], ["Al", 0.5915, 0.6994, 0.8991], ["O", 0.4116, 0.9691, 0.8129], ["O", 0.6178, 0.8432, 0.1415], ["O", 0.5248, 0.7604, 0.434], ["O", 0.4771, 0.9076, 0.6096], ["Ge", 0.51, 0.5683, 0.7113], ["O", 0.8332, 0.6998, 0.6818], ["O", 0.7797, 0.7676, 0.2226], ["Al", 0.1685, 0.0886, 0.3482], ["Ge", 0.0371, 0.2731, 0.9491], ["O", 0.9062, 0.5615, 0.851], ["O", 0.1186, 0.0049, 0.4619], ["O", 0.8537, 0.7703, 0.9146], ["O", 0.1417, 0.3995, 0.5099], ["Ge", 0.5295, 0.9073, 0.0293], ["Al", 0.5668, 0.8786, 0.5037], ["O", 0.2308, 0.1908, 0.4259], ["O", 0.6648, 0.2018, 0.3686], ["O", 0.5413, 0.5756, 0.8464], ["O", 0.1728, 0.6171, 0.6109], ["O", 0.4734, 0.1373, 0.6715], ["Ge", 0.1742, 0.2668, 0.5288], ["O", 0.7546, 0.1869, 0.0445], ["O", 0.0929, 0.7842, 0.5045], ["Al", 0.287, 0.2761, 0.9642], ["O", 0.8171, 0.9446, 0.0751], ["Ge", 0.6596, 0.0651, 0.3423], ["O", 0.981, 0.9442, 0.905], ["O", 0.7712, 0.9715, 0.3228], ["Ge", 0.9156, 0.8645, 0.0034], ["O", 0.9765, 0.2292, 0.0755], ["O", 0.5429, 0.525, 0.407], ["O", 0.7033, 0.4116, 0.4942], ["Ge", 0.6976, 0.7365, 0.66], ["O", 0.6371, 0.7657, 0.7825], ["Ge", 0.4023, 0.3762, 0.5738], ["O", 0.6883, 0.8341, 0.5629], ["O", 0.4621, 0.4241, 0.7054], ["Al", 0.7999, 0.3343, 0.5753], ["O", 0.9134, 0.827, 0.3948], ["Ge", 0.6744, 0.7023, 0.1383], ["O", 0.3669, 0.8642, 0.3081], ["O", 0.3196, 0.278, 0.1157], ["O", 0.0448, 0.9921, 0.2761], ["O", 0.2266, 0.8244, 0.7026], ["O", 0.0614, 0.4536, 0.7238], ["O", 0.061, 0.0193, 0.0839], ["O", 0.4073, 0.6505, 0.6654], ["O", 0.9237, 0.6109, 0.2955], ["Al", 0.8423, 0.2513, 0.1306], ["Al", 0.0897, 0.8884, 0.1723], ["Ge", 0.0044, 0.5214, 0.3734], ["Al", 0.0383, 0.8965, 0.3997], ["O", 0.4139, 0.3706, 0.9639], ["Al", 0.3371, 0.1684, 0.7052], ["O", 0.6267, 0.6008, 0.6203], ["O", 0.0872, 0.1875, 0.6047], ["Ge", 0.9361, 0.4377, 0.784], ["O", 0.1252, 0.8129, 0.3056], ["O", 0.2814, 0.0549, 0.2477], ["O", 0.0033, 0.3914, 0.3176], ["Ge", 0.1221, 0.0496, 0.9564], ["Al", 0.4506, 0.3348, 0.1003], ["O", 0.4882, 0.3035, 0.4946], ["O", 0.1377, 0.5793, 0.3567], ["Ge", 0.9029, 0.6936, 0.8054], ["O", 0.2339, 0.1294, 0.0129], ["O", 0.5, 0.7921, 0.9598]]}, "structure_after_r2scan": {"lattice_angstrom": [[12.831, -0.144, 0.188], [-0.144, 11.889, -0.143], [0.188, -0.143, 12.044]], "sites_fractional": [["O", 0.2962, 0.2872, 0.6153], ["O", 0.3353, 0.5179, 0.5418], ["O", 0.7533, 0.6572, 0.4419], ["O", 0.4419, 0.9706, 0.1187], ["O", 0.6126, 0.0089, 0.9817], ["O", 0.5354, 0.2178, 0.0801], ["O", 0.5608, 0.0025, 0.425], ["Ge", 0.4959, 0.9935, 0.7206], ["O", 0.0235, 0.7516, 0.7647], ["O", 0.67, 0.2345, 0.5944], ["O", 0.4984, 0.4185, 0.2061], ["O", 0.072, 0.9255, 0.6622], ["O", 0.9453, 0.3405, 0.8935], ["O", 0.2567, 0.0497, 0.6724], ["Al", 0.0461, 0.899, 0.8008], ["O", 0.2309, 0.8748, 0.1054], ["Ge", 0.7468, 0.9243, 0.2015], ["Al", 0.1349, 0.0409, 0.5973], ["O", 0.0868, 0.1468, 0.8683], ["Ge", 0.638, 0.1324, 0.0633], ["O", 0.6212, 0.0421, 0.745], ["Ge", 0.4058, 0.7406, 0.3624], ["Ge", 0.1643, 0.7061, 0.3909], ["Al", 0.6614, 0.5572, 0.4843], ["Ge", 0.5186, 0.5371, 0.2823], ["O", 0.8596, 0.2681, 0.4598], ["Al", 0.2822, 0.9218, 0.7481], ["O", 0.0051, 0.8044, 0.0924], ["O", 0.1683, 0.3417, 0.9672], ["Al", 0.112, 0.7669, 0.6361], ["Al", 0.4652, 0.3472, 0.8351], ["Al", 0.0843, 0.4992, 0.5912], ["O", 0.68, 0.6526, 0.0118], ["O", 0.9042, 0.1645, 0.2416], ["Ge", 0.8469, 0.7139, 0.3534], ["O", 0.6373, 0.6024, 0.2386], ["Al", 0.6087, 0.2989, 0.4785], ["O", 0.1329, 0.1838, 0.2278], ["O", 0.292, 0.7104, 0.4521], ["O", 0.6552, 0.0545, 0.1926], ["Ge", 0.8857, 0.297, 0.3232], ["O", 0.977, 0.5362, 0.5124], ["Al", 0.022, 0.1155, 0.1745], ["O", 0.8395, 0.3635, 0.6925], ["O", 0.3456, 0.2527, 0.8272], ["Al", 0.6004, 0.1839, 0.7123], ["O", 0.1741, 0.936, 0.8577], ["O", 0.5797, 0.2819, 0.8153], ["O", 0.8129, 0.3461, 0.2144], ["Ge", 0.3281, 0.9271, 0.187], ["Al", 0.2981, 0.6545, 0.6033], ["O", 0.4167, 0.6321, 0.2637], ["Al", 0.2533, 0.1705, 0.1572], ["Al", 0.5928, 0.6912, 0.9106], ["O", 0.3953, 0.9614, 0.817], ["O", 0.629, 0.8432, 0.1499], ["O", 0.5178, 0.7642, 0.4302], ["O", 0.4671, 0.9033, 0.612], ["Ge", 0.5051, 0.5806, 0.7148], ["O", 0.826, 0.7223, 0.6857], ["O", 0.7854, 0.7661, 0.2231], ["Al", 0.1658, 0.0862, 0.3403], ["Ge", 0.0515, 0.2728, 0.9426], ["O", 0.8875, 0.5519, 0.8328], ["O", 0.1223, 0.9983, 0.4556], ["O", 0.8534, 0.7565, 0.9289], ["O", 0.144, 0.4001, 0.5052], ["Ge", 0.539, 0.9022, 0.0433], ["Al", 0.5608, 0.8824, 0.5066], ["O", 0.2278, 0.1901, 0.421], ["O", 0.649, 0.2164, 0.3638], ["O", 0.5406, 0.5683, 0.8499], ["O", 0.1594, 0.6238, 0.614], ["O", 0.4646, 0.1375, 0.6727], ["Ge", 0.1761, 0.267, 0.5304], ["O", 0.7587, 0.1887, 0.0323], ["O", 0.0861, 0.7786, 0.4917], ["Al", 0.2952, 0.2884, 0.9675], ["O", 0.8322, 0.9499, 0.0898], ["Ge", 0.6511, 0.0738, 0.3462], ["O", 0.9616, 0.9487, 0.8992], ["O", 0.7577, 0.9763, 0.3376], ["Ge", 0.917, 0.8631, 0.0069], ["O", 0.9845, 0.2204, 0.065], ["O", 0.5445, 0.5245, 0.4203], ["O", 0.7003, 0.4171, 0.5007], ["Ge", 0.6936, 0.7501, 0.6692], ["O", 0.6353, 0.7708, 0.7976], ["Ge", 0.3906, 0.3961, 0.5736], ["O", 0.676, 0.8459, 0.5699], ["O", 0.4552, 0.4335, 0.7053], ["Al", 0.7856, 0.3244, 0.5708], ["O", 0.9147, 0.8349, 0.3876], ["Ge", 0.6801, 0.6982, 0.1452], ["O", 0.3551, 0.859, 0.3067], ["O", 0.3281, 0.2842, 0.1205], ["O", 0.0545, 0.9902, 0.2678], ["O", 0.2446, 0.8006, 0.672], ["O", 0.0541, 0.4434, 0.7186], ["O", 0.0761, 0.0154, 0.0714], ["O", 0.408, 0.6694, 0.6868], ["O", 0.9232, 0.6058, 0.2965], ["Al", 0.8526, 0.2422, 0.1176], ["Al", 0.1016, 0.8826, 0.1601], ["Ge", 0.0042, 0.5187, 0.3711], ["Al", 0.0422, 0.8893, 0.3895], ["O", 0.4171, 0.382, 0.9688], ["Al", 0.3349, 0.1737, 0.702], ["O", 0.622, 0.6123, 0.6252], ["O", 0.096, 0.1797, 0.6101], ["Ge", 0.932, 0.4232, 0.7761], ["O", 0.1287, 0.8053, 0.2929], ["O", 0.2809, 0.0561, 0.245], ["O", 0.0005, 0.382, 0.3171], ["Ge", 0.1487, 0.0515, 0.9516], ["Al", 0.4581, 0.3338, 0.1], ["O", 0.4771, 0.3182, 0.4966], ["O", 0.1341, 0.5719, 0.3454], ["Ge", 0.8954, 0.6922, 0.8041], ["O", 0.2525, 0.1301, 0.0098], ["O", 0.5031, 0.7794, 0.9803]]}, "run_times": ["r²SCAN and HSE06 on the channel's crystal in our DFT code (8 atoms): 8 s on 16 vCPUs (Intel Xeon).", "melt, quench and vibrations of the glass with PET-MAD, 6 runs (121 atoms): 3,716 to 3,879 s each on 4 vCPUs (AMD EPYC).", "r²SCAN relaxation of the glass in our DFT code, 6 runs (121 atoms): 170 to 587 s each on 16 vCPUs (AMD EPYC, Intel Xeon).", "levels of the glass in our DFT code, once with HSE06 and twice with dielectric-dependent PBE0, 6 runs (121 atoms): 421 to 585 s each on 16 vCPUs (AMD EPYC, Intel Xeon).", "melt and quench of the insulator on the channel with PET-MAD, 10 runs (290 atoms): 1,272 to 2,353 s each on 16 vCPUs (AMD EPYC).", "r²SCAN relaxation of the stack in our DFT code, 10 runs (386 atoms): 254 to 558 s each on 16 vCPUs (AMD EPYC, Intel Xeon)."]}